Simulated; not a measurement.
{"formula": "C6H18FeHgN4S5Sb2", "space_group": "P-1", "property": "band gap and magnetic moments under pressure", "method": {"name": "r²SCAN+rVV10, from cells of slightly less and more volume with the shape and atoms relaxed, at 0 K", "program": "dft", "known_error": "In our tests of r²SCAN on nine mostly stiff crystals without moments, the gap's dE/d ln V was on average 1.0 eV from the measured one and its dE/dP 7 meV per GPa, though a soft crystal's error per GPa can be many times that, and those tests say nothing of a magnet's slopes."}, "notes": ["Its molecules, chains or layers are only weakly bound to one another, so the modulus, and any slope per GPa, is rough.", "The slopes leave out spin–orbit coupling, which can change them.", "The remaining notes are on the crystal's structure and ground state.", "Without a U, the gap in r²SCAN+rVV10 of a compound with moments on an open d shell can be several times too narrow.", "r²SCAN+rVV10 can choose the wrong magnetic order, or give one to a crystal that really has none."], "caution": "Some of these results are doubtful; see the notes after them.", "structure": {"cell": {"a": 7.328, "b": 10.441, "c": 12.285, "alpha": 68.87, "beta": 78.32, "gamma": 86.24}, "sites": [["N", "2i", 0.0013, 0.2702, 0.2858], ["N", "2i", 0.1482, 0.9508, 0.2597], ["N", "2i", 0.2162, 0.2133, 0.0875], ["N", "2i", 0.4865, 0.2185, 0.2162], ["H", "2i", -0.0089, 0.1076, 0.0769], ["H", "2i", 0.0066, 0.9353, 0.2845], ["H", "2i", 0.0411, 0.3595, -0.0136], ["H", "2i", 0.0475, 0.3587, 0.29], ["H", "2i", 0.1036, 0.768, 0.6423], ["H", "2i", 0.1625, 0.6081, 0.8388], ["H", "2i", 0.1491, 0.7851, 0.8172], ["H", "2i", 0.1471, 0.8838, 0.1145], ["H", "2i", 0.1713, 0.4206, 0.0648], ["H", "2i", 0.1877, 0.1207, 0.9629], ["H", "2i", 0.2064, 0.8652, 0.3118], ["H", "2i", 0.3572, 0.956, 0.1155], ["H", "2i", 0.3484, 0.6652, 0.9533], ["H", "2i", 0.4142, 0.3231, 0.9325], ["H", "2i", 0.4253, 0.8631, 0.7776], ["H", "2i", 0.4431, 0.4104, 0.0945], ["H", "2i", 0.4822, 0.1588, 0.0198], ["H", "2i", 0.4753, 0.7304, 0.7348], ["Hg", "2i", 0.1705, 0.3391, 0.7232], ["Fe", "2i", 0.216, 0.1288, 0.2897], ["Sb", "2i", 0.2941, 0.5749, 0.3708], ["Sb", "2i", 0.4301, 0.1761, 0.5304], ["C", "2i", 0.0691, 0.6963, 0.8255], ["C", "2i", 0.0925, 0.3326, 0.07], ["C", "2i", 0.1435, 0.1046, 0.0578], ["C", "2i", 0.2055, 0.9655, 0.1333], ["C", "2i", 0.4089, 0.252, 0.0243], ["C", "2i", 0.494, 0.6866, 0.9081], ["S", "2i", 0.1519, 0.6031, 0.1991], ["S", "2i", 0.1478, 0.35, 0.4972], ["S", "2i", 0.2546, 0.0153, 0.4868], ["S", "2i", 0.3242, 0.1009, 0.7461], ["S", "2i", 0.413, 0.5144, 0.7005]], "relaxed_in": "r²SCAN+rVV10", "starting_structure": "a measured one from the Crystallography Open Database"}, "values": {"gap_slope_with_pressure_meV_per_GPa": -1.8, "gap_slope_with_log_volume_eV": 0.03, "least_direct_gap_slope_with_log_volume_eV": 0.01, "log_moment_slope_with_log_volume": 0.01, "hydrostatic_bulk_modulus_GPa": 18.3}, "ground_state": {"method": "r²SCAN+rVV10", "program": "dft", "energy_above_hull_meV_per_atom": 98, "band_gap_eV": 1.03, "band_gap_with_spin_orbit_eV": 1.03, "magnetic_order": "antiferromagnetic"}, "notes_on_the_results": {"notes": ["With 2% less and more volume (steps of 0.02 in ln V), and the shape and atoms relaxed, in the same magnetic order, the pressure changes by +0.39 and −0.34 GPa, which is a bulk modulus of 18.3 GPa. Each 1% of volume changes a by 0.30%, b by 0.34% and c by 0.41%, and the angles too.", "The r²SCAN+rVV10 gap changes by 0 meV when squeezed and by +1 meV when stretched, so dE/d ln V is 0.03 eV and dE/dP is −1.8 meV per GPa.", "The gap stays direct, so the least direct gap has nearly the same slope.", "The integral of the spin density's size, which is 0.11 μB per atom, changes by −0.03% when squeezed and by +0.02% when stretched, so d ln m/d ln V is 0.01.", "A slope of under 1 eV in the volume is within the method's error, so even its sign is unsure."]}, "run_times": {"this_property": ["r²SCAN+rVV10 relaxation in a fixed cell, 11 runs (74 atoms, 48 k-points, spin-polarised): from 6.9 min (7 steps) to 17 min (10 steps) on 16 vCPUs (Intel Xeon), summing to 2.1 h.", "r²SCAN+rVV10 single point with band energies, 3 runs (74 atoms, 48 k-points, spin-polarised): from 86 s (bands at 31 k-points) to 5.9 min (bands at 66 k-points) on 16 vCPUs, summing to 10 min.", "Together these used 37 vCPU-hours."]}}